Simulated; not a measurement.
{"formula": "Ba3Zn5In2O11", "space_group": "F-43m", "property": "Seebeck coefficient against doping and temperature", "of": {"carriers": "electrons"}, "method": {"name": "Boltzmann equation at a constant relaxation time, on HSE06's bands with spin–orbit coupling, as our own script fitted them to its levels and r²SCAN's", "program": "The DFT code and BoltzTraP2 26.3.1", "known_error": "In our only tests with gaps over 1 eV in r²SCAN, on three oxides and TiCoSb, whose gaps reach 2.2 eV, it fell short of all 14 measured coefficients, typically by a third."}, "notes": ["BoltzTraP2 interpolated the bands from 52 k-points that symmetry leaves distinct, and misses further points near the edges by about 2 meV.", "Each mass is that of one parabolic band with as many electrons and the same conductivity or Seebeck coefficient.", "While one sign of carrier conducts, the coefficient depends on how the relaxation time changes with energy, and not on its length. The second set of values has scattering in proportion to the density of states, which in doped crystals missed measurements by more, nearly always falling short, and sometimes had the wrong sign.", "The highest power factor is sought among the dopings of 10¹⁷ to 10²¹ per cm³ that give the coefficient the carriers' own sign, and leave the Fermi level within 0.5 eV of the gap.", "Doping only moves the Fermi level in the static crystal's bands, which is crude at 10²¹ per cm³. Phonon drag and polarons are left out, and whether the crystal can be so doped or so heated isn't calculated.", "The remaining notes are on the crystal's structure and ground state.", "The gap of an oxide of Zn, Cd, In or tetravalent Sn in r²SCAN is often half the real one."], "caution": "Some of these results are doubtful; see the notes after them.", "structure": {"cell": {"a": 13.357}, "sites": [["Ba", "24f", 0.2061, 0, 0], ["Zn", "16e", 0.4169, 0.4169, 0.4169], ["Zn", "24g", 0.0818, 0.25, 0.25], ["In", "16e", 0.6651, 0.6651, 0.6651], ["O", "4a", 0, 0, 0], ["O", "4b", 0.5, 0.5, 0.5], ["O", "16e", 0.1584, 0.1584, 0.1584], ["O", "16e", 0.8315, 0.8315, 0.8315], ["O", "48h", 0.1656, 0.1656, 0.5024]], "relaxed_in": "r²SCAN", "starting_structure": "a measured one from the Crystallography Open Database"}, "values": {"net_doping_per_cm3": [1e+18, 1e+19, 1e+20, 1e+21], "seebeck_coefficient_microvolt_per_K": {"300 K": [-335, -153, -42, null], "600 K": [-426, -233, -81, null], "900 K": [-479, -285, -115, null]}, "seebeck_coefficient_with_scattering_by_density_of_states_microvolt_per_K": {"300 K": [-286, -115, -24, null], "600 K": [-376, -187, -49, null], "900 K": [-428, -234, -75, null]}, "conductivity_over_relaxation_time_1e18_per_ohm_m_s": {"300 K": [0.095, 0.93, 8.5, null], "600 K": [0.091, 0.9, 8.4, null], "900 K": [0.088, 0.87, 8.2, null]}, "fermi_level_above_the_conduction_band_bottom_eV": {"300 K": [-0.03, 0.05, 0.25, null], "600 K": [-0.12, 0.01, 0.24, null], "900 K": [-0.24, -0.05, 0.23, null]}, "conductivity_mass_in_electron_masses": {"300 K": [0.3, 0.3, 0.33, null], "600 K": [0.31, 0.31, 0.34, null], "900 K": [0.32, 0.32, 0.34, null]}, "seebeck_mass_in_electron_masses": {"300 K": [0.29, 0.29, 0.3, null], "600 K": [0.29, 0.3, 0.31, null], "900 K": [0.3, 0.3, 0.31, null]}, "highest_power_factor_over_relaxation_time_1e10_W_per_m_K2_s": {"300 K": 2.2, "600 K": 6.2, "900 K": 11}, "doping_at_that_power_factor_per_cm3": {"300 K": 1e+19, "600 K": 4e+19, "900 K": 7e+19}, "seebeck_coefficient_at_that_power_factor_microvolt_per_K": {"300 K": -130, "600 K": -135, "900 K": -134}, "gap_of_these_bands_eV": 3.39}, "ground_state": {"method": "r²SCAN", "program": "dft", "energy_above_hull_meV_per_atom": 0, "magnetic_order": "none"}, "notes_on_the_results": {"notes": ["The bands are r²SCAN's, corrected by a fit to HSE06's own levels at 45 k-points. Near the edges the fit misses a point that is left out of it by about 8 meV, on average.", "The bands have a gap of 3.39 eV, against a gap of 2.28 eV in r²SCAN with spin–orbit coupling.", "Within 0.3 eV of their bottom, the conduction bands have minima at Γ (one valley). Near the valence band's top the fit misses one of HSE06's own levels by 45 meV.", "A null Seebeck coefficient at one doping is where the Fermi level would lie over 0.5 eV beyond the gap, which wasn't calculated."]}, "run_times": {"this_property": ["r²SCAN+SOC single point with band energies, 6 runs (42 atoms, 16 k-points): from 19 s (bands at 4 k-points) to 3.0 min (bands at 41 k-points) on 16 vCPUs, summing to 6.9 min.", "Gaussian-process model of a hybrid's correction to the bands, 4 runs: 1 to 2 s each on 4 vCPUs (Intel Xeon), summing to 5 s.", "HSE06+SOC single point with band energies, 7 runs (42 atoms, 2×2×2 k-mesh, bands at 6 k-points, light settings): 4.6 to 18 min each on 32 vCPUs (Intel Xeon), summing to 50 min.", "BoltzTraP2, band interpolation and Boltzmann transport (42 atoms, 58 bands, 52 irreducible k-points): 7 s on 4 vCPUs (Intel Xeon).", "BoltzTraP2, band interpolation and search for valleys (42 atoms, 58 bands, 52 irreducible k-points): 2 s on 4 vCPUs (Intel Xeon).", "Together these used 29 vCPU-hours."]}}